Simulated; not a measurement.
{"formula": "Sc4ZnGeC2", "space_group": "P-6m2", "property": "orbital make-up of the electronic states", "method": {"name": "r²SCAN, with Löwdin's projections of the states", "program": "our DFT code", "known_error": "In our tests on 61 crystals, our DFT code and VASP agreed within 0.05 eV on a centre and 1 point on a share nine times in ten, but another choice of orbitals often changes a share by 10 to 60% of itself, and typically moves a centre by 0.1 eV, or by 0.3 for an early metal's d and 0.7 for a metal's p."}, "notes": ["Our DFT code projects the states on free atoms' orbitals, made orthogonal by Löwdin's method, and our own script averages over energy, so counts and shares are approximate.", "A shell's centre is the mean energy of the middle 80% of its filled states, over all its element's atoms, and its marks are the means around their 10% and 90% points. Its count includes its share of the bonds, so a formally empty shell has one too.", "In our tests against measurement (in arXiv:1505.05245 and arXiv:2007.11150), r²SCAN put the d states of Zn and Cd 1.6 to 3.2 eV too high.", "Energies are from the Fermi level, and states are counted down to −17 eV. A shell may have gaps between its marks, so its centre is a mean and needn't be a level. Weight in a distant band can pull a mark far out, and the centre too.", "Densities of states are of both spins, and are converged to about 5%, except beside narrow peaks and in dips. Those at the Fermi level are averaged over about 0.1 eV, so beside a steep edge they take in its tail.", "The rest of the states lies in shells that aren't named, such as most elements' outer s, or in no orbital, as between the atoms. Most metals' empty p shells aren't projected on, so their neighbours' counts and shares take in part of that weight.", "The d shell of Sc is wide enough to take in part of the neighbours' states, so its weight in the filled states and at the Fermi level can be too high.", "The remaining notes are on the crystal's structure and ground state.", "r²SCAN can give a metal moments that are too large, or that the real one lacks, and can choose the wrong order."], "caution": "The crystal's structure or ground state is in some doubt; see the notes after the results.", "structure": {"cell": {"a": 3.334, "c": 14.004}, "sites": [["Sc", "2g", 0, 0, 0.3428], ["Sc", "2h", "1/3", "2/3", 0.1673], ["Zn", "1a", 0, 0, 0], ["Ge", "1d", "1/3", "2/3", 0.5], ["C", "2i", "2/3", "1/3", 0.2526]], "relaxed_in": "r²SCAN", "starting_structure": "a calculated one from the Open Quantum Materials Database"}, "values": {"filled_shells": {"Sc 3d": {"electrons_per_atom": 1.8, "centre_eV": null, "lower_mark_eV": null, "upper_mark_eV": -0.6}, "Zn 3d": {"electrons_per_atom": 10.0, "centre_eV": -7.12, "lower_mark_eV": -7.2, "upper_mark_eV": -7.0}, "Ge 4s": {"electrons_per_atom": 1.6, "centre_eV": -8.11, "lower_mark_eV": -9.7, "upper_mark_eV": -4.9}, "Ge 4p": {"electrons_per_atom": 3.0, "centre_eV": -2.13, "lower_mark_eV": null, "upper_mark_eV": -0.8}, "C 2p": {"electrons_per_atom": 3.5, "centre_eV": -2.11, "lower_mark_eV": -3.4, "upper_mark_eV": -1.3}}, "states_at_the_fermi_level_per_eV_per_atom": 0.25, "mean_states_per_eV_per_atom_in_ranges_from_the_fermi_level": {"−1.5 to 0 eV": 0.54, "−0.3 to 0 eV": 0.21, "0 to 0.3 eV": 0.41, "0 to 1.5 eV": 0.48}, "shares_at_the_fermi_level_percent": {"Sc 3d": 59, "Ge 4p": 16, "C 2p": 2, "Ge 4s": 1, "the rest": 21}, "states_at_the_fermi_level_per_eV_per_atom_of_its_element": {"Sc 3d": 0.3, "Zn 3d": 0.004, "Ge 4s": 0.018, "Ge 4p": 0.33, "C 2p": 0.025}}, "ground_state": {"method": "r²SCAN", "program": "our DFT code", "energy_above_hull_meV_per_atom": 109, "magnetic_order": "ferromagnetic", "kind_of_order_is_decided_in_this_method": false}, "notes_on_the_results": {"notes": ["Part of Sc 3d lies far down, among the s bands, which pull its lower mark down to −7.2 eV, and can pull its centre too, which comes out at −2.21 eV, so neither is given as a value.", "Part of Ge 4p lies far down, among the s bands, which pull its lower mark down to −5.0 eV, so that isn't given as a value.", "Within 1.5 eV of the Fermi level the density of states, per eV and atom and averaged over about 0.1 eV, is highest (1.75) at −1.40 eV. It stays above half of that from −1.98 to −1.23 eV, which reaches beyond those 1.5 eV. Within 1.5 eV of the Fermi level it is lowest (0.18) at −0.90 eV.", "The remaining notes are on the crystal's structure and ground state.", "The magnetic order is undecided, since the lowest states are too close to rank with confidence."]}, "run_times": {"this_property": ["Our DFT code, r²SCAN single point with density of states (8 atoms, 432 k-points, 2,645-point k-mesh for the density of states, spin-polarised): 32 s on 16 vCPUs (AMD EPYC)."]}}